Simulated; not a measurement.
{"formula": "BaSn2Bi", "space_group": "Cmcm", "property": "optical response and colour of a metal", "method": {"name": "r²SCAN+rVV10", "program": "dft", "known_error": "In our tests on 21 metals, its reflectance near 633 nm missed the measured one by 4 percentage points in the median, but by 19 to 28 in copper, TiN and AuAl₂, and in an earlier test by 38 in VN."}, "notes": ["The spectrum is that of independent particles, without local fields or spin–orbit coupling. The free electrons' damping isn't calculated, but taken as 0.1 eV. The transitions between bands are smeared by 0.1 eV, and their lifetimes, which would smooth peaks and dips, are left out.", "A reflectance is a flat surface's at normal incidence, and the colour is that of its mirror reflection in daylight. They and ε are means over polarisations. The film is free-standing and has that mean ε, and the sunlight is AM1.5G. The sphere is far smaller than the wavelength, and a value for a range is a mean over photon energy.", "The lowest plasmon is taken as the first energy at which ε₁ rises through zero with an ε₂ under 2, or under 5 if that zero is sharp. The strongest peak of energy loss can lie far higher. Over 8 eV ε₁ often grazes zero, so the plasmon can be many eV wide, and another zero could have counted. Its energy hasn't been tested against measurement."], "values": {"unscreened_plasma_energy_of_free_electrons_eV": 4.39, "least_unscreened_plasma_energy_over_polarisations_eV": 3.01, "polarisation_of_plasmon_and_onset": "along c", "lowest_plasmon_eV": 11.41, "interband_onset_eV": null, "reflectance_percent": {"450 nm": 57, "550 nm": 67, "633 nm": 68, "650 nm": 68}, "permittivity_at_633_nm": {"ε1": -12, "ε2": 21}, "interband_ε2": {"0.5 eV": 56, "0.75 eV": 53, "1 eV": 48, "1.25 eV": 34, "1.5 eV": 30, "2 eV": 20, "3 eV": 12, "5 eV": 5.3}, "plasmonic_quality_−ε1/ε2_at_633_nm": 0.59, "colour_CIELAB": {"L*": 85, "a*": 0, "b*": 8, "C*": 8}, "sunlight_absorbed_by_an_opaque_piece_percent": 33, "daylight_through_a_10_nm_film_percent": 26, "width_of_hyperbolic_range_eV": 0.0, "absorption_of_a_small_sphere_in_water_um2_per_um3": {"400 to 700 nm": 17, "700 to 1350 nm": 3.9}, "mean_interband_ε2_from_800_to_2500_nm": 44}, "structure": {"cell": {"a": 7.284, "b": 7.012, "c": 10.25}, "sites": [["Ba", "4a", 0, 0, 0], ["Sn", "8g", 0.2092, 0.3109, 0.25], ["Bi", "4b", 0, 0.5, 0]], "relaxed_in": "r²SCAN+rVV10", "starting_structure": "a calculated one from the Alexandria database"}, "ground_state": {"method": "r²SCAN+rVV10", "program": "dft", "energy_above_hull_meV_per_atom": 113, "magnetic_order": "none"}, "notes_on_the_results": {"notes": ["The free electrons' plasma energy is 4.39 eV (3.0 along a, 3.9 along b and 5.8 along c). The plasmon is given for light polarised along c, where the crystal conducts best. With the transitions between bands, the lowest plasmon lies at 11.41 eV, where that polarisation's ε₁ rises through zero and ε₂, with the free electrons' part, is 0.47.", "For light polarised along c, the ε₂ of the transitions between bands is already over 1 at 0.3 eV, the lowest energy that is looked at, so no onset is given. A clear window, in which it stays under 1 just above the plasmon, is looked for only where the plasmon lies under 5 eV.", "At 633 nm, by axis, ε is −3.0 + 21i along a, −13 + 25i along b and −21 + 17i along c. Depending on the polarisation, it reflects 57% along a, 68% along b and 78% along c, a contrast of 21 points.", "The absorption of a small sphere of it in water has no strong, clear peak between 0.5 and 5 eV, but rises to 101 μm² per μm³ by 5 eV. The sphere's plasmon needs ε₁ near −3.5 and a small ε₂.", "From 0.44 eV to 0.97 eV, ε₁ is negative for one polarisation and positive for another, and that is the widest of several such stretches. But to count as hyperbolic it has to be larger in size than ε₂ in both, and no such range is 0.05 eV wide. Within that stretch it comes nearest at 0.77 eV, where ε is 4.9 + 49i along a, 15 + 53i along b and −50 + 71i along c.", "The remaining notes are on the crystal's structure and ground state.", "Another structure of this formula, one from the Materials Project in space group Cm, lies 79 meV per atom below the crystal."]}, "run_times": {"this_property": ["r²SCAN+rVV10 single point with independent-particle optics (8 atoms, 216 k-points, 136 bands, k·p interpolation between the k-points): 2.4 min on 4 vCPUs (Intel Xeon)."]}}